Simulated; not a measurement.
{"formula": "Y2Zr2O5S2", "space_group": "I4/mmm", "property": "lattice thermal conductivity", "of": {"temperature_K": 300}, "method": {"name": "harmonic phonons by finite displacements in r²SCAN", "program": "Our DFT code for the forces and phonopy 4.13 for the interpolation, with our own scripts for the force constants and sums", "known_error": "In our tests of r²SCAN, 11 of 136 crystals with a measured structure had an imaginary mode, and in 7 crystals whose lowest mode was at 20i to 73i cm⁻¹, VASP's lay within 9 cm⁻¹ of it."}, "notes": ["Wavevectors q are in the reciprocal axes of the conventional cell.", "The remaining notes are on the crystal's structure and ground state.", "The gap in r²SCAN is typically 20 to 30% too narrow, by our tests."], "structure": {"cell": {"a": 3.922, "c": 23.821}, "sites": [["Y", "4e", 0, 0, 0.3272], ["Zr", "4e", 0, 0, 0.0824], ["O", "2a", 0, 0, 0], ["O", "8g", 0, 0.5, 0.1083], ["S", "4e", 0, 0, 0.2077]], "relaxed_in": "r²SCAN", "starting_structure": "a calculated one from the Alexandria database"}, "values": {"conductivity_W_per_m_K": null}, "ground_state": {"method": "r²SCAN", "program": "our DFT code", "energy_above_hull_meV_per_atom": 36, "magnetic_order": "none"}, "notes_on_the_results": {"notes": ["No conductivity was calculated, since the Boltzmann equation needs every phonon to be real.", "There are imaginary modes at 1 of the 4 wavevectors that were calculated. The lowest calculated mode is 57i cm⁻¹ at q = (1/2, 1/2, 0). It has 100% of its kinetic energy on O, and moves the atoms mostly perpendicular to c. O moves furthest. So the crystal would distort at 0 K, unless zero-point motion prevents it. Heat can make such a structure stable, which harmonic phonons can't show."]}, "run_times": {"this_property": ["Our DFT code, r²SCAN single point (11 atoms, 200 k-points): 12 s on 4 vCPUs (AMD EPYC).", "Our DFT code, r²SCAN single point, 33 runs: from 10 s (11 atoms, 200 k-points) to 28 s (22 atoms, 100 k-points) on 16 vCPUs (AMD EPYC), summing to 11 min.", "Our DFT code, r²SCAN DFPT permittivity and Born charges with their ground state (11 atoms, 100 k-points, further k-points of its own for the field's response): 10 s on 16 vCPUs (AMD EPYC).", "phonopy, phonon spectrum and thermal properties from given force constants (11 atoms): 3 s on 4 vCPUs (AMD EPYC).", "phonopy, phonon density of states from given force constants (11 atoms): 2 s on 4 vCPUs (AMD EPYC).", "Together these used 3.0 vCPU-hours."]}}